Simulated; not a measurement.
{"formula": "ZnMnSnO4", "space_group": "Imma", "property": "refractive index and optical absorption", "method": {"name": "r²SCAN+U by independent particles, moved to HSE06's gap, without excitons, local fields, phonons or spin–orbit coupling", "program": "dft", "known_error": "We have no test on magnets, and in our tests on 54 other crystals with direct gaps over 1.2 eV, it missed the refractive index measured below the gap by 3% on average."}, "notes": ["HSE06 can hold up moments and open a false gap in a compound that is really a metal, as many with one d electron or a mixed valence are.", "The onsets share the error of HSE06's gap. In our tests on eight chalcogenides of divalent manganese, HSE06 missed the measured gap by 0.3 eV on average, and was about 1 eV too narrow in the one oxide.", "The remaining notes are on the crystal's structure and ground state.", "In our tests on oxides of divalent Mn or Ni, the gap in r²SCAN with a U was mostly too narrow, by up to 1.8 eV.", "r²SCAN+U can choose the wrong magnetic order, or give one to a crystal that really has none."], "caution": "Some of these results are doubtful; see the notes after them.", "values": {"refractive_index_at_long_wavelengths": 1.98, "electronic_permittivity": 3.92, "refractive_index_at_589_nm": 2.03, "refractive_index_at_589_nm_by_polarisation": {"along a": 2.0, "along b": 2.04, "along c": 2.05}, "birefringence_at_long_wavelengths": 0.039, "birefringence_at_589_nm": 0.053, "abbe_number": null, "onset_of_direct_absorption_at_1_per_μm_eV": 2.47, "onset_above_band_gap_eV": 1.36, "onset_of_direct_absorption_at_10_per_μm_eV": 4.08, "direct_absorption_at_589_nm_per_μm": 0.68, "efficiency_of_an_ideal_solar_cell_0.5_μm_thick_by_direct_absorption_percent": 12.7}, "structure": {"cell": {"a": 6.055, "b": 6.308, "c": 8.841}, "sites": [["Zn", "4e", 0, 0.25, 0.6431], ["Mn", "4c", 0.25, 0.25, 0.25], ["Sn", "4a", 0, 0, 0], ["O", "8h", 0, 0.0086, 0.2305], ["O", "8i", 0.2322, 0.25, 0.9992]], "relaxed_in": "r²SCAN+U (U = 1.7 eV on Mn)", "starting_structure": "a calculated one from the Alexandria database"}, "ground_state": {"method": "r²SCAN+U", "program": "dft", "energy_above_hull_meV_per_atom": 26, "magnetic_order": "antiferromagnetic"}, "notes_on_the_results": {"notes": ["Every transition is moved up by 0.94 eV, which makes the least direct gap 1.11 eV, as in HSE06. That is also its band gap.", "The transition across r²SCAN+U's least direct gap is forbidden or nearly so: its Kane energy 2|p|²/m is under 0.01 eV. The first transition at that point whose mean Kane energy is 1 eV or more lies 2.43 eV higher.", "Direct absorption that is under 1 per μm, but can still matter in a thick piece, begins at the least direct gap of 1.11 eV.", "Some polarisation reaches 1 per μm at 2.34 eV, and at 2.55 eV all of them do, a spread of 0.21 eV. By axis, it is first reached at 2.49 eV along a, 2.34 eV along b and 2.55 eV along c.", "Light of 589 nm lies above the direct gap, so the index there is the real part of a complex one, which we haven't tested and which can change fast with the wavelength. The mean index rises by 0.0311 from 656 to 486 nm, for an Abbe number of 33.2, which doesn't count, since the crystal absorbs at or near those wavelengths.", "Sunlight (AM1.5G) offers 44.0 mA/cm² above the band gap of 1.11 eV, of which a film 500 nm thick on a mirror, with no reflection at its front, absorbs 17.5. With only the radiative loss of a perfect absorber with that gap, a film's efficiency would be 12.7%. That is as uncertain as the absorption near the edge.", "The shift exceeds the gap that it corrects, so the strength of the absorption near the edge is uncertain. Where that absorption is strong, the index is uncertain too, even at long wavelengths. In a magnet one shift for all transitions is crude, and those within an ion's own shell, which colour many such crystals, are missing.", "The remaining notes are on the crystal's structure and ground state.", "The crystal lies 26 meV per atom above another structure of this formula, one from OQMD in space group P4_122."]}, "run_times": {"this_property": ["HSE06 single point with band energies (28 atoms, 24 k-points, bands at 2 k-points, spin-polarised): 73 s on 16 vCPUs (AMD EPYC).", "r²SCAN+U single point with independent-particle optics (28 atoms, 256 k-points, 227 bands, k·p interpolation between the k-points, spin-polarised): 3.0 min on 16 vCPUs (AMD EPYC).", "r²SCAN+U single point with independent-particle optics (28 atoms, 256 k-points, 1 k-point for the optics, 52 empty bands, spin-polarised): 1.7 min on 16 vCPUs (AMD EPYC).", "Together these used 94 vCPU-minutes."]}}